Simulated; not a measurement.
{"formula": "Y2ScMgO", "space_group": "P4/mmm", "property": "optical response and colour of a metal", "method": {"name": "r²SCAN", "program": "dft", "known_error": "In our tests on 21 metals, its reflectance near 633 nm missed the measured one by 4 percentage points in the median, but by 19 to 28 in copper, TiN and AuAl₂, and in an earlier test by 38 in VN."}, "notes": ["The spectrum is that of independent particles, without local fields or spin–orbit coupling. The free electrons' damping isn't calculated, but taken as 0.1 eV. The transitions between bands are smeared by 0.1 eV, and their lifetimes, which would smooth peaks and dips, are left out.", "A reflectance is a flat surface's at normal incidence, and the colour is that of its mirror reflection in daylight. They and ε are means over polarisations. The film is free-standing and has that mean ε, and the sunlight is AM1.5G. The sphere is far smaller than the wavelength, and a value for a range is a mean over photon energy. The dip is the lowest clear local minimum from 390 to 750 nm, and its place is only rough.", "The lowest plasmon is taken as the first energy at which ε₁ rises through zero with an ε₂ under 2, or under 5 if that zero is sharp. The strongest peak of energy loss can lie far higher."], "structure": {"cell": {"a": 4.87, "c": 4.442}, "sites": [["Y", "2e", 0, 0.5, 0.5], ["Sc", "1a", 0, 0, 0], ["Mg", "1c", 0.5, 0.5, 0], ["O", "1b", 0, 0, 0.5]], "relaxed_in": "r²SCAN", "starting_structure": "a calculated one from the Alexandria database"}, "values": {"unscreened_plasma_energy_of_free_electrons_eV": 3.02, "least_unscreened_plasma_energy_over_polarisations_eV": 2.9, "polarisation_of_plasmon_and_onset": "none, as they are those of the mean ε", "lowest_plasmon_eV": 7.39, "interband_onset_eV": null, "reflectance_percent": {"450 nm": 50, "550 nm": 53, "633 nm": 51, "650 nm": 50}, "permittivity_at_633_nm": {"ε1": 0.64, "ε2": 19}, "dip_in_reflectance": {"wavelength_nm": 410, "reflectance_percent": 43}, "interband_ε2": {"0.5 eV": 19, "0.75 eV": 19, "1 eV": 22, "1.25 eV": 23, "1.5 eV": 17, "2 eV": 18, "3 eV": 8.9, "5 eV": 5.5}, "colour_CIELAB": {"L*": 78, "a*": -3, "b*": 3, "C*": 4}, "sunlight_absorbed_by_an_opaque_piece_percent": 48, "daylight_through_a_10_nm_film_percent": 28, "width_of_hyperbolic_range_eV": 0.0, "absorption_of_a_small_sphere_in_water_um2_per_um3": {"400 to 700 nm": 21, "700 to 1350 nm": 6.3}, "mean_interband_ε2_from_800_to_2500_nm": 20}, "ground_state": {"method": "r²SCAN", "program": "dft", "energy_above_hull_meV_per_atom": 35, "magnetic_order": "none"}, "notes_on_the_results": {"notes": ["The free electrons' plasma energy is 3.02 eV (3.1 across c and 2.9 along c). The mean ε₁ first rises through zero at 0.64 eV, but with an ε₂ of 20 that is too damped to count as a plasmon. The lowest zero that is sharp, or has little loss, is the plasmon at 7.39 eV. By axis, the lowest plasmons are: 7.29 eV (a zero at 0.61 eV is too damped) across c and 4.23 eV (a zero at 0.72 eV is too damped) along c.", "Up to 8 eV, the mean ε₂ of the transitions between bands has local peaks of 24 at 1.2 eV and 5.8 at 5.2 eV. It is already over 1 at 0.3 eV, the lowest energy that is looked at, so no onset is given. A clear window, in which it stays under 1 just above the plasmon, is looked for only where the plasmon lies under 5 eV.", "At 633 nm, by axis, ε is 3.5 + 15i across c and −5.1 + 27i along c. Depending on the polarisation, it reflects 46% across c and 62% along c, a contrast of 16 points.", "Between 0.5 and 5 eV, a small sphere of it in water absorbs with its most prominent peak at 4.08 eV, where its cross-section for each volume is 98 μm² per μm³ and ε is −2.7 + 4.0i for the polarisation that absorbs most. The sphere's plasmon needs ε₁ near −3.5 and a small ε₂.", "From 7.29 eV to 7.88 eV, ε₁ is negative for one polarisation and positive for another, and that is the widest of several such stretches. But to count as hyperbolic it has to be larger in size than ε₂ in both, and no such range is 0.05 eV wide. Within that stretch it comes nearest at 7.42 eV, where ε is 0.39 + 1.5i across c and −0.58 + 2.3i along c."]}, "run_times": {"this_property": ["r²SCAN single point with independent-particle optics (5 atoms, 588 k-points, 294-point k-mesh for the optics, 72 bands, k·p interpolation between the k-points): 27 s on 4 vCPUs (AMD EPYC)."]}}